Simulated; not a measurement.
{"formula": "Sc2RhSn6", "space_group": "Cmmm", "property": "plasma frequency and Fermi velocity", "method": {"name": "r²SCAN", "program": "The DFT code and BoltzTraP2 26.3.1", "known_error": "In our tests on 28 metals, its plasma frequencies missed the measured ones by 13% in the median and were mostly too high, most of all in the magnets Fe and FeSn, at 1.7 and 2.6 times the measured."}, "notes": ["BoltzTraP2 interpolated the bands from 3094 irreducible k-points. The sums over the Fermi surface are at 300 K, without spin–orbit coupling. The plasma frequency is Drude's, unscreened. All electrons are taken to have one mean free path λ, which isn't calculated. Correlations that make electrons heavier are left out.", "The remaining notes are on the crystal's structure and ground state.", "r²SCAN puts grey tin, the reference for Sn, about 0.1 eV per atom too far below white tin, the metal (against the real difference in Mehl et al., arXiv:2010.07168). So a metal's formation energy can be about 0.1 eV too high for each Sn atom, as our fit to measured intermetallics also finds, with a wide scatter. That changes its energy above the hull only where elemental Sn is a competing phase."], "values": {"plasma_frequency_eV": 4.54, "rms_fermi_velocity_1e5_m_per_s": 6.05, "resistivity_times_mean_free_path_1e-16_ohm_m2": 15.6, "lowest_plasma_frequency_eV": 3.52, "highest_plasma_frequency_eV": 5.34, "resistivity_times_mean_free_path_along_best_axis_1e-16_ohm_m2": 11.8, "resistivity_times_mean_free_path_along_worst_axis_1e-16_ohm_m2": 24.8}, "structure": {"cell": {"a": 4.284, "b": 22.301, "c": 4.318}, "sites": [["Sc", "4i", 0, 0.181, 0], ["Rh", "2c", 0.5, 0, 0.5], ["Sn", "4i", 0, 0.4247, 0], ["Sn", "4j", 0, 0.0754, 0.5], ["Sn", "4j", 0, 0.2952, 0.5]], "relaxed_in": "r²SCAN", "starting_structure": "a calculated one, made by putting other elements into a structure from the Materials Project or the Crystallography Open Database and relaxing it with the learned potential PET-OMat"}, "ground_state": {"method": "r²SCAN", "program": "dft", "energy_above_hull_meV_per_atom": 25, "magnetic_order": "none"}, "notes_on_the_results": {"notes": ["The plasma frequency is 5.34 eV along a, 4.60 along c and 3.52 along b, with a root mean square of 4.54. On their own k-mesh, these sums have 0.50 states per eV and atom at the Fermi level.", "The resistivity times λ is 11.8 × 10⁻¹⁶ Ω m² along a, 15.0 along c and 24.8 along b, with a harmonic mean of 15.6."]}, "run_times": {"this_property": ["r²SCAN single point with band energies, 10 runs (9 atoms, 243 k-points): from 10 s (bands at 85 k-points) to 35 s (bands at 1,547 k-points) on 16 vCPUs (AMD EPYC), summing to 3.1 min.", "BoltzTraP2, band interpolation and Boltzmann transport, 5 runs (9 atoms, 5 bands): from 5 s (85 irreducible k-points) to 74 s (3,094 irreducible k-points) on 4 vCPUs (AMD EPYC), summing to 1.8 min.", "Together these used 57 vCPU-minutes."]}}